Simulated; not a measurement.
{"formula": "BPO4", "space_group": "I-4", "property": "the electronic and static permittivities, Born charges and optical vibrations at Γ", "method": {"name": "the dielectric response, starting from the crystal as relaxed in HSE06", "program": "our DFT code", "run_in": "HSE06", "as_run": ["Our DFT code calculated the response to a field and the vibrations at Γ by perturbation theory in HSE06, for the relaxed crystal."], "by_quantity": ["birefringence: HSE06, of the electrons alone, at long wavelengths; in size", "refractive index: HSE06, of the electrons alone, at long wavelengths"], "in_general": "Perturbation theory gives the electronic permittivity and, except in most magnets, the Born charges. Where it can't take the ground state's functional, another stands in. Harmonic vibrations give the ions' part. Against measurements, r²SCAN's electronic permittivity was typically 5% off (HSE06's 2%), at worst 31% high or 66% low, and the top frequency 3%. Across 120 crystals, r²SCAN's static permittivity was typically 4% off below 20, and 21% above. Our DFT code gives the electrons' response and force constants. A repeat uses VASP. Our own scripts take slopes where runs give only forces or Berry phases, impose symmetry and sum rules, find the modes, and apply Gonze and Lee's formulas."}, "notes": ["Our DFT code calculated the response to a field and the vibrations at Γ by perturbation theory in HSE06, for the relaxed crystal."], "structure": {"cell": {"a": 4.393, "c": 6.658}, "sites": [["B", "2a", 0, 0, 0], ["P", "2c", 0, 0.5, 0.25], ["O", "8g", 0.131, 0.2416, 0.1231]], "relaxed_in": "HSE06", "starting_structure": "a measured one from the Crystallography Open Database"}, "values": {"electronic_permittivity": 2.45, "static_permittivity": 4.6, "refractive_index": 1.566, "birefringence": 0.004, "lowest_optical_vibration_at_Γ_in_cm⁻¹": 227, "highest_vibration_at_Γ_without_the_longitudinal_shift_in_cm⁻¹": 1154, "highest_vibration_at_Γ_with_the_longitudinal_shift_in_cm⁻¹": 1298}, "notes_on_the_results": {"notes": ["Electronic permittivity ε∞, with the ions held: 2.45 in the plane of a and b and 2.46 along c, with a mean of 2.45. Well below the gap and above the vibrations, the mean gives a refractive index of 1.566, and the birefringence is 0.004, with the higher index for a field along c.", "Born charges in e, as means over directions: B +2.79, P +3.79, O −1.65 (principal values −2.89, −1.08 and −0.97).", "Static permittivity, with the ions free and the cell held: 4.46 in the plane of a and b and 4.87 along c, with a mean of 4.60. Of the 2.14 that the ions add to the mean, 0.43 comes from the vibration at 619 cm⁻¹ (kinetic energy 57% O, 30% P and 13% B), 0.43 from that at 1094 cm⁻¹ (69% O and 31% P) and 0.40 from that at 942 cm⁻¹ (76% B and 15% O). The lowest vibration that adds 0.1 or more is at 542 cm⁻¹ (70% O and 28% P), and adds 0.33. The polar vibrations' mean frequency, weighted by what each adds and taken over inverse squares, is 754 cm⁻¹. That leaves out those under 542 cm⁻¹, which together add only 0.07.", "Optical vibrations at Γ, without the longitudinal shift, in cm⁻¹: 227* (×2), 458, 467, 542*, 596*, 619* (×2), 928*, 942* (×2), 1073*, 1094* (×2), 1154. Those marked * are infrared-active. The lowest one's kinetic energy is 99% O, and the highest one's 100% O. With the field that a long polar wave brings, the highest frequency in any direction is 1298 cm⁻¹, and that vibration's kinetic energy is 57% O, 24% P and 19% B."]}, "run_times": {"this_calculation": ["Our DFT code, HSE06 DFPT Γ-point phonons with their ground state (6 atoms, 128 k-points): 2.2 min on 16 vCPUs (AMD EPYC).", "Our DFT code, HSE06 single point (6 atoms, 4×4×4 k-mesh): 6 s on 16 vCPUs (AMD EPYC).", "Our DFT code, HSE06 DFPT permittivity and Born charges with their ground state (6 atoms, 4×4×4 k-mesh, 4×4×4 k-mesh for the field's response in a reduced basis, 8×8×8 k-mesh for the sum of the electric susceptibility, 3×3×3 k-mesh for the exact exchange in that response): 2.6 min on 16 vCPUs (Intel Xeon).", "Together these used 78 vCPU-minutes."]}}